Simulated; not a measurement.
{"material": "amorphous Sn₆₉Al₁₉In₁₂ oxide", "family": "amorphous oxide semiconductors", "design": {"base": "Sn", "second": "Al", "second_percent": 19, "third": "In", "third_percent": 12, "fourth": null, "fourth_percent": 0}, "nominal_atomic_percent": {"Al": 6.68, "In": 4.22, "O": 64.85, "Sn": 24.25}, "method": "The learned potential PET-MAD-S 1.6 cooled 6 melts of about 100 atoms (starting temperature 3300 to 3600 K) at 72 to 78 K/ps, with its pressure corrected to DFT's, to 45% of their starting temperature, and then to 300 K in a few ps. r²SCAN+rVV10 then relaxed each glass's atoms and volume at 0 K. Springs kept the hot anions from pairing. So fast a quench leaves more disorder than a real glass has, and the composition may really crystallise or unmix. VASP then calculated the cells in r²SCAN+rVV10 at one k-point, without spin. A cell counts as relaxed if no force is over 0.15 eV/Å. A learned potential proposes how the ions follow a strain or a field, and directions in which it slides are pinned. That can leave one cell's modulus a fifth too high. The moduli are Voigt's averages, an upper bound. Neighbours are counted within 1.32 times the cation's usual distance to its three nearest anions, and their means are over the cations. The mean bond length averages each kind of bond's median. The formation energy is from the elements' crystals and molecules, whose runs had their own cutoff and k-meshes, with no correction. The electrons' responses are plain r²SCAN's. ε∞ is from our DFT code, by perturbation theory on a 3×3×3 mesh, with the cells as VASP had relaxed them. The ions' part of κ is VASP's, with Born charges from a finite field at one k-point. The spectrum is VASP's, of independent electrons on a 3×3×3 mesh, with the empty bands raised by HSE06's shift. Tauc's line is fitted where α is 30,000 to 200,000 per cm, and no gap is given where it ends well below the cells' lowest transitions. The index is at 633 nm, from our DFT code's ε∞, with that spectrum's dispersion.", "check_against_measurements": {"summary": "Against measurements on dense films and bulk glasses of oxides and oxynitrides, this method's mean error, and its root-mean-square error in a change, were: density 1% low and 5% (45 cases); Young's modulus 18% low and 21% (29 cases); index 1% high and 3% (34 cases); dielectric constant κ 3% low and 37% (76 cases); Tauc gap 13% low and 23% (31 cases, and 1 with no value). Over amorphous materials of all sorts, they were 1% high and 2% for 50 bond lengths, and 1% high and 13% for 53 coordination numbers. No formation energy or thermal conductivity was compared. Those cases had ε∞ from VASP's finite field at one k-point, so the index and κ with our DFT code's ε∞ haven't been compared with measurements.", "properties": {"density": {"bar": "met", "least_change_taken_as_resolved": "12%"}, "Young's modulus": {"bar": "missed, with an error in a change of 21% (23% among films), against a bar of 11% and 64% for predicting no change", "least_change_taken_as_resolved": "26%"}, "refractive index": {"bar": "missed, with an error in a change of 4.1% among films, against a bar of 3.5% and 19% for predicting no change", "least_change_taken_as_resolved": "7%"}, "dielectric constant κ": {"bar": "missed, with an error in a change of 37% (45% among films), against a bar of 15% and 90% for predicting no change", "least_change_taken_as_resolved": "57%"}, "mean bond length": {"bar": "missed, with an error in a change of 2.7% among films, against a bar of 2% and 22% for predicting no change", "least_change_taken_as_resolved": "4%"}, "mean coordination number": {"bar": "missed, with an error in a change of 13% (15% among films), against a bar of 10% and 69% for predicting no change", "least_change_taken_as_resolved": "17%"}}}, "density_g_per_cm3": {"mean": 6.129, "standard_error": 0.047, "cells": 6}, "youngs_modulus_gpa": {"mean": 136.124, "standard_error": 9.518, "cells": 6}, "refractive_index": {"mean": 2.069, "standard_error": 0.007, "cells": 4}, "static_dielectric_constant": {"mean": 14.294, "standard_error": 0.501, "cells": 4}, "tauc_gap_ev": {"mean": 2.491, "standard_error": 0.047, "cells": 4}, "mean_coordination": {"mean": 5.659, "standard_error": 0.034, "cells": 6}, "mean_bond_length_angstrom": {"mean": 2.042, "standard_error": 0.004, "cells": 6}, "formation_energy_ev_per_atom": {"mean": -1.981, "standard_error": 0.012, "cells": 6}, "reuss_lower_bound_on_youngs_modulus_gpa": 124.893, "neighbours": {"Al": {"O": {"number": 4.775, "median_distance_angstrom": 1.834}}, "In": {"O": {"number": 5.923, "median_distance_angstrom": 2.168}}, "O": {"Al": {"number": 0.491, "median_distance_angstrom": 1.834}, "In": {"number": 0.396, "median_distance_angstrom": 2.168}, "Sn": {"number": 2.183, "median_distance_angstrom": 2.065}}, "Sn": {"O": {"number": 5.855, "median_distance_angstrom": 2.065}}}, "spectrum": {"note": "Near and below the gap it includes the defect states that so fast a quench leaves.", "photon_energy_ev": [1.5, 2.0, 2.5, 3.0, 3.5, 4.0, 4.5, 5.0, 5.5], "epsilon_2": [0.0, 0.0, 0.025, 0.148, 0.412, 0.7, 0.931, 1.244, 1.449]}, "notes_on_the_results": {"remarks": ["HSE06's highest filled and lowest empty levels at Γ, which may be a defect's, lie 2.46, 2.50, 2.18, 2.48 eV apart in the cells. It puts the six levels on each side of the gap 1.13 eV further apart, on average, than r²SCAN does.", "Tauc's line is fitted to the cells' mean r²SCAN spectrum of independent electrons, raised by that much, where α is 30,000 to 200,000 cm⁻¹. α first reaches 10,000 cm⁻¹ at 3.00 eV and 100,000 cm⁻¹ at 4.60 eV.", "The cells' own indices are 2.073, 2.054, 2.063, 2.087, and those cells' mean density is 6.166 g/cm³."]}, "run_times": ["melt and quench on the learned potential PET-MAD-S 1.6 (102 atoms): 7,027 s on 4 vCPUs (Intel Xeon).", "r²SCAN response to a field in our DFT code, 4 runs (97 to 102 atoms): 25 to 28 s each on one H100."]}